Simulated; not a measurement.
{"formula": "Ta2Co3Ru", "space_group": "P6_3/mmc", "property": "plasma frequency and Fermi velocity", "method": {"name": "r²SCAN", "program": "The DFT code and BoltzTraP2 26.3.1", "known_error": "In our tests on 28 metals, its plasma frequencies missed the measured ones by 13% in the median and were mostly too high, most of all in the magnets Fe and FeSn, at 1.7 and 2.6 times the measured."}, "notes": ["BoltzTraP2 interpolated the bands from 5300 irreducible k-points. The sums over the Fermi surface are at 300 K, without spin–orbit coupling, averaged over magnetic domains. The plasma frequency is Drude's, unscreened. All electrons are taken to have one mean free path λ, which isn't calculated. Correlations that make electrons heavier are left out.", "These are the figures of the magnetic order that is given, and can change much with that order.", "The remaining notes are on the crystal's structure and ground state.", "r²SCAN puts the magnetic metals Cr, Fe and Co too low in energy beside many of their compounds, so one that has been made can seem unstable, most of all where that element is among its competing phases.", "r²SCAN can give a metal moments that are too large, or that the real one lacks, and can choose the wrong order."], "caution": "The crystal's structure or ground state is in some doubt; see the notes after the results.", "values": {"plasma_frequency_eV": 1.78, "rms_fermi_velocity_1e5_m_per_s": 1.16, "resistivity_times_mean_free_path_1e-16_ohm_m2": 20.4, "lowest_plasma_frequency_eV": 1.71, "highest_plasma_frequency_eV": 1.93, "resistivity_times_mean_free_path_along_best_axis_1e-16_ohm_m2": 17.6, "resistivity_times_mean_free_path_along_worst_axis_1e-16_ohm_m2": 22.2}, "structure": {"cell": {"a": 4.776, "c": 8.097}, "sites": [["Ta", "4f", "1/3", "2/3", 0.0729], ["Co", "6h", 0.8283, 0.6566, 0.25], ["Ru", "2a", 0, 0, 0]], "relaxed_in": "r²SCAN", "starting_structure": "a calculated one, made by putting other elements into a structure from the Materials Project or the Crystallography Open Database and relaxing it with the learned potential PET-OMat"}, "ground_state": {"method": "r²SCAN", "program": "dft", "energy_above_hull_meV_per_atom": 74, "magnetic_order": "antiferromagnetic"}, "notes_on_the_results": {"notes": ["The plasma frequency is 1.71 eV in the ab plane and 1.93 along c, with a root mean square of 1.78. On their own k-mesh, these sums have 1.21 states per eV and atom at the Fermi level.", "The resistivity times λ is 22.2 × 10⁻¹⁶ Ω m² in the ab plane and 17.6 along c, with a harmonic mean of 20.4.", "The remaining notes are on the crystal's structure and ground state.", "In its magnetic order, a distortion strains the crystal by up to 0.3%, which is averaged out in the structure that is given."]}, "run_times": {"this_property": ["r²SCAN single point with band energies, 46 runs (24 atoms, 270 k-points, spin-polarised): from 76 s (bands at 52 k-points) to 5.0 min (bands at 253 k-points) on 16 vCPUs, summing to 1.9 h.", "BoltzTraP2, band interpolation and Boltzmann transport, 5 runs (24 atoms, 32 bands): from 7 s (52 irreducible k-points) to 31 s (2,025 irreducible k-points) on 4 vCPUs (Intel Xeon), summing to 65 s.", "BoltzTraP2, band interpolation and Boltzmann transport (24 atoms, 32 bands, 5,300 irreducible k-points): 1.9 min on 32 vCPUs (Intel Xeon).", "Together these used 31 vCPU-hours."]}}